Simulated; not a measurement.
{"material": "amorphous Lu₁O₁.₀₉N₀.₂₇ on 4H-SiC", "family": "amorphous insulators on GaN and silicon carbide", "design": {"channel": "4H-SiC", "host": "Lu", "guest": null, "share": 0.2, "nitrogen": 0.2}, "what": "one periodic stack of amorphous Lu₁O₁.₀₉N₀.₂₇ and 4H-SiC(0001), with two interfaces", "formula": "Lu41C120H24N13O54Si120", "method": "Quenched from the melt with the learned potential PET-MAD, and partly relaxed in r²SCAN with the channel's inner planes held. The barriers use this stack's line-up, HSE06 edges for the channel, and dielectric-dependent PBE0 edges for the vibrating glass. The channel is two mirrored halves, whose backs are capped with hydrogen and face each other across a gap.", "check_against_measurements": {"summary": "Barriers for holes were compared with 18 photoemission values from three groups, mostly of simple oxides on GaN. A change of insulator within one group's values was 0.63 eV off, against 1.03 eV for predicting no change, but among the metal oxides alone it was hardly better than predicting no change. Barriers for electrons failed the same check (1.6 eV off, no better than no change), and oxynitrides, the interface's own dipole and the other properties are unchecked.", "properties": {"barrier for holes": {"bar": "missed, with an error in a change of 0.63 eV, where 0.5 was allowed and predicting no change gives 1.03", "least_change_taken_as_resolved": "0.65 eV"}}, "failed": {"barrier for electrons": "an error in a change of 1.63 eV, against a bar of 0.50 and 1.60 for predicting no change"}}, "known_limit": "Against 12 measured cases on GaN and SiC, ten of this method's conduction edges were within about 0.8 eV, as often high as low. MgO's was about 3 eV too low, and that of an oxide of Al and Ti 1.5 eV too high. So a change in the barrier for electrons between insulators was no better than predicting none.", "caveats": ["By our own rule, a cell is partly crystallised if its cations' strongest Bragg peak is over half a perfect crystal's. Glassy ones have 0.15 to 0.4 of it, and some lie between.", "The hybrid's gaps of these glasses can miss those of real films by about 2 eV either way. Silica's is 9.9 eV against a measured 8.9 (Afanas'ev and Stesmans, 2000), and MgO's barriers on GaN are 2.3 eV for holes and 0.1 for electrons, against a measured 1.2 and 2.8 (Supardan and colleagues, 2019)."], "quench_ps": 13.8, "partly_crystallised": false, "strongest_bragg_peak_of_the_cations": 0.282, "barriers_ev": {"electrons": -0.639, "holes": 1.272}, "r2scan_gap_at_one_k_point_ev": 2.19, "largest_force_left_ev_angstrom": 0.101, "structure_from_learned_potential": {"lattice_angstrom": [[9.228, 5.328, 0.0], [-9.228, 5.328, 0.0], [0.0, 0.0, 44.872]], "sites_fractional": [["Si", 0.0034, 0.5012, 0.6097], ["Si", 0.1681, 0.8352, 0.6113], ["Si", 0.992, 0.9978, 0.6124], ["Si", 0.1695, 0.3333, 0.611], ["Si", 0.3378, 0.6652, 0.6089], ["Si", 0.3286, 0.1657, 0.6136], ["Si", 0.5038, 0.4995, 0.6111], ["Si", 0.6668, 0.83, 0.6084], ["Si", 0.5064, 0.9976, 0.6109], ["Si", 0.668, 0.3306, 0.6146], ["Si", 0.8328, 0.6626, 0.6114], ["Si", 0.8399, 0.1728, 0.6088], ["C", 0.1701, 0.6692, 0.5969], ["C", 0.3368, 0.0005, 0.5986], ["C", 0.1629, 0.1635, 0.5975], ["C", 0.3365, 0.498, 0.5966], ["C", 0.5011, 0.8319, 0.5955], ["C", 0.5009, 0.3311, 0.5985], ["C", 0.6687, 0.6642, 0.5963], ["C", 0.8312, 0.0006, 0.5959], ["C", 0.6689, 0.1675, 0.5972], ["C", 0.8332, 0.4968, 0.5976], ["C", 0.9998, 0.8327, 0.5979], ["C", 0.0061, 0.3371, 0.5958], ["Si", 0.1671, 0.6675, 0.5545], ["Si", 0.3339, 0.0004, 0.5554], ["Si", 0.166, 0.166, 0.5553], ["Si", 0.3339, 0.499, 0.5545], ["Si", 0.5001, 0.8336, 0.5539], ["Si", 0.5002, 0.3327, 0.5557], ["Si", 0.6671, 0.6657, 0.5544], ["Si", 0.8333, 0.0004, 0.5543], ["Si", 0.6666, 0.1672, 0.5549], ["Si", 0.8325, 0.4989, 0.5551], ["Si", 0.0001, 0.8334, 0.5552], ["Si", 0.0012, 0.3339, 0.5541], ["C", 0.1667, 0.5, 0.5407], ["C", 0.3333, 0.8333, 0.5407], ["C", 0.1667, 1.0, 0.5407], ["C", 0.3333, 0.3333, 0.5407], ["C", 0.5, 0.6667, 0.5407], ["C", 0.5, 0.1667, 0.5407], ["C", 0.6667, 0.5, 0.5407], ["C", 0.8333, 0.8333, 0.5407], ["C", 0.6667, 1.0, 0.5407], ["C", 0.8333, 0.3333, 0.5407], ["C", 0.0, 0.6667, 0.5407], ["C", 0.0, 0.1667, 0.5407], ["Si", 0.1667, 0.5, 0.4985], ["Si", 0.3333, 0.8333, 0.4985], ["Si", 0.1667, 1.0, 0.4985], ["Si", 0.3333, 0.3333, 0.4985], ["Si", 0.5, 0.6667, 0.4985], ["Si", 0.5, 0.1667, 0.4985], ["Si", 0.6667, 0.5, 0.4985], ["Si", 0.8333, 0.8333, 0.4985], ["Si", 0.6667, 1.0, 0.4985], ["Si", 0.8333, 0.3333, 0.4985], ["Si", 0.0, 0.6667, 0.4985], ["Si", 0.0, 0.1667, 0.4985], ["C", 0.1667, 0.6667, 0.4844], ["C", 0.3333, 0.0, 0.4844], ["C", 0.1667, 0.1667, 0.4844], ["C", 0.3333, 0.5, 0.4844], ["C", 0.5, 0.8333, 0.4844], ["C", 0.5, 0.3333, 0.4844], ["C", 0.6667, 0.6667, 0.4844], ["C", 0.8333, 0.0, 0.4844], ["C", 0.6667, 0.1667, 0.4844], ["C", 0.8333, 0.5, 0.4844], ["C", 0.0, 0.8333, 0.4844], ["C", 0.0, 0.3333, 0.4844], ["Si", 0.1667, 0.6667, 0.4424], ["Si", 0.3333, 0.0, 0.4424], ["Si", 0.1667, 0.1667, 0.4424], ["Si", 0.3333, 0.5, 0.4424], ["Si", 0.5, 0.8333, 0.4424], ["Si", 0.5, 0.3333, 0.4424], ["Si", 0.6667, 0.6667, 0.4424], ["Si", 0.8333, 0.0, 0.4424], ["Si", 0.6667, 0.1667, 0.4424], ["Si", 0.8333, 0.5, 0.4424], ["Si", 0.0, 0.8333, 0.4424], ["Si", 0.0, 0.3333, 0.4424], ["C", 1.0, 0.5, 0.4285], ["C", 0.1667, 0.8333, 0.4285], ["C", 0.0, 0.0, 0.4285], ["C", 0.1667, 0.3333, 0.4285], ["C", 0.3333, 0.6667, 0.4285], ["C", 0.3333, 0.1667, 0.4285], ["C", 0.5, 0.5, 0.4285], ["C", 0.6667, 0.8333, 0.4285], ["C", 0.5, 1.0, 0.4285], ["C", 0.6667, 0.3333, 0.4285], ["C", 0.8333, 0.6667, 0.4285], ["C", 0.8333, 0.1667, 0.4285], ["Si", 1.0, 0.5, 0.3863], ["Si", 0.1667, 0.8333, 0.3863], ["Si", 0.0, 0.0, 0.3863], ["Si", 0.1667, 0.3333, 0.3863], ["Si", 0.3333, 0.6667, 0.3863], ["Si", 0.3333, 0.1667, 0.3863], ["Si", 0.5, 0.5, 0.3863], ["Si", 0.6667, 0.8333, 0.3863], ["Si", 0.5, 1.0, 0.3863], ["Si", 0.6667, 0.3333, 0.3863], ["Si", 0.8333, 0.6667, 0.3863], ["Si", 0.8333, 0.1667, 0.3863], ["C", 0.1667, 0.6667, 0.3722], ["C", 0.3333, 0.0, 0.3722], ["C", 0.1667, 0.1667, 0.3722], ["C", 0.3333, 0.5, 0.3722], ["C", 0.5, 0.8333, 0.3722], ["C", 0.5, 0.3333, 0.3722], ["C", 0.6667, 0.6667, 0.3722], ["C", 0.8333, 0.0, 0.3722], ["C", 0.6667, 0.1667, 0.3722], ["C", 0.8333, 0.5, 0.3722], ["C", 0.0, 0.8333, 0.3722], ["C", 0.0, 0.3333, 0.3722], ["H", 0.1667, 0.6667, 0.3484], ["H", 0.3333, 0.0, 0.3484], ["H", 0.1667, 0.1667, 0.3484], ["H", 0.3333, 0.5, 0.3484], ["H", 0.5, 0.8333, 0.3484], ["H", 0.5, 0.3333, 0.3484], ["H", 0.6667, 0.6667, 0.3484], ["H", 0.8333, 0.0, 0.3484], ["H", 0.6667, 0.1667, 0.3484], ["H", 0.8333, 0.5, 0.3484], ["H", 0.0, 0.8333, 0.3484], ["H", 0.0, 0.3333, 0.3484], ["Si", 0.0031, 0.5097, 0.0006], ["Si", 0.1701, 0.837, 0.0013], ["Si", 0.0002, 0.9993, 0.9965], ["Si", 0.164, 0.3325, 0.9983], ["Si", 0.3329, 0.6705, 0.9993], ["Si", 0.3373, 0.1715, 0.0002], ["Si", 0.492, 0.498, 0.9994], ["Si", 0.662, 0.8305, 0.9972], ["Si", 0.5045, 0.007, 0.9996], ["Si", 0.6755, 0.3376, 0.001], ["Si", 0.8244, 0.6611, 0.0016], ["Si", 0.8337, 0.1639, 0.0001], ["C", 0.1697, 0.6714, 0.0148], ["C", 0.336, 0.0042, 0.0141], ["C", 0.1661, 0.167, 0.0127], ["C", 0.3282, 0.5003, 0.0133], ["C", 0.4996, 0.8365, 0.013], ["C", 0.5041, 0.3369, 0.0136], ["C", 0.6601, 0.6648, 0.0139], ["C", 0.8333, 0.9971, 0.0127], ["C", 0.6699, 0.1682, 0.0144], ["C", 0.8357, 0.5031, 0.0156], ["C", 0.9979, 0.8321, 0.0126], ["C", 0.9995, 0.3359, 0.0128], ["Si", 0.1674, 0.6674, 0.0565], ["Si", 0.334, 0.0007, 0.0562], ["Si", 0.166, 0.1666, 0.0554], ["Si", 0.3322, 0.5, 0.0557], ["Si", 0.5001, 0.834, 0.0555], ["Si", 0.5009, 0.3343, 0.0559], ["Si", 0.6651, 0.6664, 0.0559], ["Si", 0.8334, 0.9991, 0.0552], ["Si", 0.6672, 0.1665, 0.0563], ["Si", 0.8337, 0.5004, 0.0569], ["Si", 0.9994, 0.8335, 0.0556], ["Si", 0.0001, 0.3336, 0.0556], ["C", 0.1667, 0.5, 0.07], ["C", 0.3333, 0.8333, 0.07], ["C", 0.1667, 1.0, 0.07], ["C", 0.3333, 0.3333, 0.07], ["C", 0.5, 0.6667, 0.07], ["C", 0.5, 0.1667, 0.07], ["C", 0.6667, 0.5, 0.07], ["C", 0.8333, 0.8333, 0.07], ["C", 0.6667, 1.0, 0.07], ["C", 0.8333, 0.3333, 0.07], ["C", 0.0, 0.6667, 0.07], ["C", 0.0, 0.1667, 0.07], ["Si", 0.1667, 0.5, 0.1122], ["Si", 0.3333, 0.8333, 0.1122], ["Si", 0.1667, 1.0, 0.1122], ["Si", 0.3333, 0.3333, 0.1122], ["Si", 0.5, 0.6667, 0.1122], ["Si", 0.5, 0.1667, 0.1122], ["Si", 0.6667, 0.5, 0.1122], ["Si", 0.8333, 0.8333, 0.1122], ["Si", 0.6667, 1.0, 0.1122], ["Si", 0.8333, 0.3333, 0.1122], ["Si", 0.0, 0.6667, 0.1122], ["Si", 0.0, 0.1667, 0.1122], ["C", 0.1667, 0.6667, 0.1263], ["C", 0.3333, 0.0, 0.1263], ["C", 0.1667, 0.1667, 0.1263], ["C", 0.3333, 0.5, 0.1263], ["C", 0.5, 0.8333, 0.1263], ["C", 0.5, 0.3333, 0.1263], ["C", 0.6667, 0.6667, 0.1263], ["C", 0.8333, 0.0, 0.1263], ["C", 0.6667, 0.1667, 0.1263], ["C", 0.8333, 0.5, 0.1263], ["C", 0.0, 0.8333, 0.1263], ["C", 0.0, 0.3333, 0.1263], ["Si", 0.1667, 0.6667, 0.1683], ["Si", 0.3333, 0.0, 0.1683], ["Si", 0.1667, 0.1667, 0.1683], ["Si", 0.3333, 0.5, 0.1683], ["Si", 0.5, 0.8333, 0.1683], ["Si", 0.5, 0.3333, 0.1683], ["Si", 0.6667, 0.6667, 0.1683], ["Si", 0.8333, 0.0, 0.1683], ["Si", 0.6667, 0.1667, 0.1683], ["Si", 0.8333, 0.5, 0.1683], ["Si", 0.0, 0.8333, 0.1683], ["Si", 0.0, 0.3333, 0.1683], ["C", 1.0, 0.5, 0.1822], ["C", 0.1667, 0.8333, 0.1822], ["C", 0.0, 0.0, 0.1822], ["C", 0.1667, 0.3333, 0.1822], ["C", 0.3333, 0.6667, 0.1822], ["C", 0.3333, 0.1667, 0.1822], ["C", 0.5, 0.5, 0.1822], ["C", 0.6667, 0.8333, 0.1822], ["C", 0.5, 1.0, 0.1822], ["C", 0.6667, 0.3333, 0.1822], ["C", 0.8333, 0.6667, 0.1822], ["C", 0.8333, 0.1667, 0.1822], ["Si", 1.0, 0.5, 0.2244], ["Si", 0.1667, 0.8333, 0.2244], ["Si", 0.0, 0.0, 0.2244], ["Si", 0.1667, 0.3333, 0.2244], ["Si", 0.3333, 0.6667, 0.2244], ["Si", 0.3333, 0.1667, 0.2244], ["Si", 0.5, 0.5, 0.2244], ["Si", 0.6667, 0.8333, 0.2244], ["Si", 0.5, 1.0, 0.2244], ["Si", 0.6667, 0.3333, 0.2244], ["Si", 0.8333, 0.6667, 0.2244], ["Si", 0.8333, 0.1667, 0.2244], ["C", 0.1667, 0.6667, 0.2385], ["C", 0.3333, 0.0, 0.2385], ["C", 0.1667, 0.1667, 0.2385], ["C", 0.3333, 0.5, 0.2385], ["C", 0.5, 0.8333, 0.2385], ["C", 0.5, 0.3333, 0.2385], ["C", 0.6667, 0.6667, 0.2385], ["C", 0.8333, 0.0, 0.2385], ["C", 0.6667, 0.1667, 0.2385], ["C", 0.8333, 0.5, 0.2385], ["C", 0.0, 0.8333, 0.2385], ["C", 0.0, 0.3333, 0.2385], ["H", 0.1667, 0.6667, 0.2624], ["H", 0.3333, 0.0, 0.2624], ["H", 0.1667, 0.1667, 0.2624], ["H", 0.3333, 0.5, 0.2624], ["H", 0.5, 0.8333, 0.2624], ["H", 0.5, 0.3333, 0.2624], ["H", 0.6667, 0.6667, 0.2624], ["H", 0.8333, 0.0, 0.2624], ["H", 0.6667, 0.1667, 0.2624], ["H", 0.8333, 0.5, 0.2624], ["H", 0.0, 0.8333, 0.2624], ["H", 0.0, 0.3333, 0.2624], ["O", 0.4954, 0.5192, 0.8214], ["N", 0.9301, 0.0577, 0.7659], ["Lu", 0.5252, 0.5533, 0.7529], ["Lu", 0.3528, 0.3494, 0.6782], ["O", 0.9185, 0.58, 0.798], ["Lu", 0.8023, 0.963, 0.8067], ["O", 0.1594, 0.3266, 0.9609], ["Lu", 0.73, 0.6013, 0.8116], ["O", 0.3434, 0.6969, 0.7062], ["O", 0.017, 0.7924, 0.7567], ["Lu", 0.8717, 0.361, 0.679], ["Lu", 0.9886, 0.8357, 0.6741], ["O", 0.3017, 0.3876, 0.7703], ["O", 0.0164, 0.5066, 0.6463], ["O", 0.1472, 0.845, 0.8493], ["O", 0.8371, 0.1593, 0.963], ["O", 0.1905, 0.3248, 0.7117], ["N", 0.6733, 0.3246, 0.6534], ["O", 0.6547, 0.8187, 0.6447], ["Lu", 0.5268, 0.8149, 0.8753], ["O", 0.7081, 0.7283, 0.7744], ["N", 0.5512, 0.8479, 0.8264], ["O", 0.2741, 0.336, 0.9006], ["O", 0.5743, 0.4124, 0.9071], ["O", 0.2813, 0.8345, 0.7823], ["Lu", 0.3816, 0.6294, 0.81], ["O", 0.0494, 0.5515, 0.7078], ["Lu", 0.2326, 0.9301, 0.7432], ["Lu", 0.5468, 0.2259, 0.7454], ["Lu", 0.7325, 0.181, 0.8637], ["O", 0.731, 0.274, 0.9071], ["O", 0.3518, 0.1831, 0.9638], ["N", 0.1874, 0.4943, 0.8378], ["Lu", 0.1196, 0.6013, 0.8729], ["O", 0.8722, 0.1819, 0.7007], ["O", 0.0074, 0.5311, 0.9646], ["O", 0.3365, 0.0504, 0.9124], ["Lu", 0.6812, 0.5001, 0.6842], ["Lu", 0.1175, 0.2691, 0.8638], ["O", 0.3242, 0.6757, 0.9623], ["O", 0.4754, 0.2843, 0.7051], ["Lu", 0.9785, 0.4031, 0.8133], ["Lu", 0.2952, 0.0551, 0.8667], ["O", 0.5116, 0.5105, 0.6485], ["Lu", 0.843, 0.1876, 0.7483], ["Lu", 0.5379, 0.2265, 0.9342], ["O", 0.8454, 0.6805, 0.7089], ["N", 0.8736, 0.4161, 0.8536], ["Lu", 0.1931, 0.1526, 0.9318], ["Lu", 0.7869, 0.4875, 0.8873], ["Lu", 0.1531, 0.1773, 0.749], ["Lu", 0.9831, 0.7836, 0.9409], ["Lu", 0.0758, 0.7979, 0.8034], ["Lu", 0.9383, 0.8273, 0.8701], ["Lu", 0.2854, 0.5041, 0.9303], ["Lu", 0.7179, 0.0023, 0.6709], ["Lu", 0.4717, 0.4568, 0.8713], ["O", 0.1621, 0.829, 0.6492], ["Lu", 0.1912, 0.6702, 0.6723], ["N", 0.6487, 0.8177, 0.9596], ["Lu", 0.9067, 0.3492, 0.9386], ["O", 0.0765, 0.0067, 0.7116], ["O", 0.3005, 0.245, 0.8457], ["N", 0.6235, 0.0789, 0.7681], ["O", 0.4061, 0.6632, 0.7624], ["O", 0.8608, 0.1928, 0.6454], ["O", 0.5256, 0.9916, 0.648], ["N", 0.9569, 0.9855, 0.6499], ["N", 0.0056, 0.9941, 0.9577], ["O", 0.7034, 0.0, 0.8923], ["O", 0.5087, 0.0257, 0.9627], ["Lu", 0.0415, 0.1673, 0.678], ["O", 0.7199, 0.6034, 0.8597], ["O", 0.0821, 0.4335, 0.9052], ["O", 0.5178, 0.5385, 0.7063], ["O", 0.1746, 0.3385, 0.6479], ["O", 0.4658, 0.4885, 0.9631], ["O", 0.3232, 0.7614, 0.8944], ["O", 0.1788, 0.8411, 0.9642], ["O", 0.4247, 0.0033, 0.7161], ["O", 0.8991, 0.837, 0.8224], ["O", 0.0846, 0.0503, 0.8846], ["Lu", 0.2015, 0.5059, 0.7377], ["O", 0.3457, 0.6613, 0.6454], ["Lu", 0.5049, 0.8701, 0.7382], ["Lu", 0.4781, 0.9867, 0.8061], ["N", 0.0006, 0.4059, 0.7631], ["O", 0.9044, 0.1674, 0.8347], ["O", 0.8046, 0.6416, 0.9648], ["O", 0.5075, 0.1138, 0.8461], ["Lu", 0.3876, 0.3008, 0.8013], ["Lu", 0.3463, 0.8624, 0.9366], ["Lu", 0.916, 0.5509, 0.7458], ["O", 0.8268, 0.6539, 0.6482], ["O", 0.7024, 0.3418, 0.9651], ["O", 0.5942, 0.4123, 0.7757], ["N", 0.3166, 0.1654, 0.6514], ["Lu", 0.4695, 0.1301, 0.674], ["O", 0.8247, 0.802, 0.9114], ["Lu", 0.8533, 0.8569, 0.7386], ["O", 0.7512, 0.3719, 0.7192], ["Lu", 0.6345, 0.6344, 0.9353], ["Lu", 0.8077, 0.9795, 0.9338], ["Lu", 0.5084, 0.6909, 0.6791], ["N", 0.314, 0.1214, 0.7685], ["N", 0.6674, 0.8677, 0.7106], ["O", 0.4878, 0.6249, 0.8993], ["O", 0.9866, 0.6772, 0.8992]]}, "structure_after_r2scan": {"lattice_angstrom": [[9.228, 5.328, 0.0], [-9.228, 5.328, 0.0], [0.0, 0.0, 44.872]], "sites_fractional": [["Si", 0.0021, 0.5004, 0.6097], ["Si", 0.1672, 0.8351, 0.6113], ["Si", 0.9909, 0.9972, 0.6123], ["Si", 0.1682, 0.3334, 0.6107], ["Si", 0.3363, 0.6646, 0.609], ["Si", 0.327, 0.1657, 0.6134], ["Si", 0.5029, 0.4998, 0.611], ["Si", 0.6654, 0.8293, 0.6086], ["Si", 0.5048, 0.9966, 0.6106], ["Si", 0.6672, 0.3299, 0.6145], ["Si", 0.8318, 0.6619, 0.6113], ["Si", 0.8392, 0.1725, 0.609], ["C", 0.1689, 0.6687, 0.597], ["C", 0.3357, 0.0004, 0.5986], ["C", 0.1619, 0.1636, 0.5974], ["C", 0.3356, 0.498, 0.5966], ["C", 0.5, 0.8311, 0.5955], ["C", 0.5002, 0.3313, 0.5985], ["C", 0.6681, 0.6643, 0.5964], ["C", 0.8302, 0.0001, 0.5961], ["C", 0.6681, 0.1667, 0.5973], ["C", 0.8325, 0.4966, 0.5976], ["C", 0.999, 0.8323, 0.598], ["C", 0.0048, 0.3367, 0.5958], ["Si", 0.167, 0.6674, 0.5546], ["Si", 0.3338, 0.0003, 0.5554], ["Si", 0.1657, 0.1659, 0.5552], ["Si", 0.3338, 0.499, 0.5545], ["Si", 0.5, 0.8333, 0.554], ["Si", 0.5002, 0.3328, 0.5557], ["Si", 0.6669, 0.6657, 0.5544], ["Si", 0.8329, 0.0002, 0.5543], ["Si", 0.6666, 0.1671, 0.555], ["Si", 0.8323, 0.4988, 0.5551], ["Si", 0.9999, 0.8333, 0.5552], ["Si", 0.001, 0.3338, 0.5542], ["C", 0.1667, 0.5, 0.5407], ["C", 0.3333, 0.8333, 0.5407], ["C", 0.1667, 1.0, 0.5407], ["C", 0.3333, 0.3333, 0.5407], ["C", 0.5, 0.6667, 0.5407], ["C", 0.5, 0.1667, 0.5407], ["C", 0.6667, 0.5, 0.5407], ["C", 0.8333, 0.8333, 0.5407], ["C", 0.6667, 1.0, 0.5407], ["C", 0.8333, 0.3333, 0.5407], ["C", 0.0, 0.6667, 0.5407], ["C", 0.0, 0.1667, 0.5407], ["Si", 0.1667, 0.5, 0.4985], ["Si", 0.3333, 0.8333, 0.4985], ["Si", 0.1667, 1.0, 0.4985], ["Si", 0.3333, 0.3333, 0.4985], ["Si", 0.5, 0.6667, 0.4985], ["Si", 0.5, 0.1667, 0.4985], ["Si", 0.6667, 0.5, 0.4985], ["Si", 0.8333, 0.8333, 0.4985], ["Si", 0.6667, 1.0, 0.4985], ["Si", 0.8333, 0.3333, 0.4985], ["Si", 0.0, 0.6667, 0.4985], ["Si", 0.0, 0.1667, 0.4985], ["C", 0.1667, 0.6667, 0.4844], ["C", 0.3333, 0.0, 0.4844], ["C", 0.1667, 0.1667, 0.4844], ["C", 0.3333, 0.5, 0.4844], ["C", 0.5, 0.8333, 0.4844], ["C", 0.5, 0.3333, 0.4844], ["C", 0.6667, 0.6667, 0.4844], ["C", 0.8333, 0.0, 0.4844], ["C", 0.6667, 0.1667, 0.4844], ["C", 0.8333, 0.5, 0.4844], ["C", 0.0, 0.8333, 0.4844], ["C", 0.0, 0.3333, 0.4844], ["Si", 0.1667, 0.6667, 0.4424], ["Si", 0.3333, 0.0, 0.4424], ["Si", 0.1667, 0.1667, 0.4424], ["Si", 0.3333, 0.5, 0.4424], ["Si", 0.5, 0.8333, 0.4424], ["Si", 0.5, 0.3333, 0.4424], ["Si", 0.6667, 0.6667, 0.4424], ["Si", 0.8333, 0.0, 0.4424], ["Si", 0.6667, 0.1667, 0.4424], ["Si", 0.8333, 0.5, 0.4424], ["Si", 0.0, 0.8333, 0.4424], ["Si", 0.0, 0.3333, 0.4424], ["C", 1.0, 0.5, 0.4285], ["C", 0.1667, 0.8333, 0.4285], ["C", 0.0, 0.0, 0.4285], ["C", 0.1667, 0.3333, 0.4285], ["C", 0.3333, 0.6667, 0.4285], ["C", 0.3333, 0.1667, 0.4285], ["C", 0.5, 0.5, 0.4285], ["C", 0.6667, 0.8333, 0.4285], ["C", 0.5, 1.0, 0.4285], ["C", 0.6667, 0.3333, 0.4285], ["C", 0.8333, 0.6667, 0.4285], ["C", 0.8333, 0.1667, 0.4285], ["Si", 1.0, 0.5, 0.3863], ["Si", 0.1667, 0.8333, 0.3863], ["Si", 0.0, 0.0, 0.3863], ["Si", 0.1667, 0.3333, 0.3863], ["Si", 0.3333, 0.6667, 0.3863], ["Si", 0.3333, 0.1667, 0.3863], ["Si", 0.5, 0.5, 0.3863], ["Si", 0.6667, 0.8333, 0.3863], ["Si", 0.5, 1.0, 0.3863], ["Si", 0.6667, 0.3333, 0.3863], ["Si", 0.8333, 0.6667, 0.3863], ["Si", 0.8333, 0.1667, 0.3863], ["C", 0.1667, 0.6667, 0.3722], ["C", 0.3333, 0.0, 0.3722], ["C", 0.1667, 0.1667, 0.3722], ["C", 0.3333, 0.5, 0.3722], ["C", 0.5, 0.8333, 0.3722], ["C", 0.5, 0.3333, 0.3722], ["C", 0.6667, 0.6667, 0.3722], ["C", 0.8333, 0.0, 0.3722], ["C", 0.6667, 0.1667, 0.3722], ["C", 0.8333, 0.5, 0.3722], ["C", 0.0, 0.8333, 0.3722], ["C", 0.0, 0.3333, 0.3722], ["H", 0.1667, 0.6667, 0.3484], ["H", 0.3333, 0.0, 0.3484], ["H", 0.1667, 0.1667, 0.3484], ["H", 0.3333, 0.5, 0.3484], ["H", 0.5, 0.8333, 0.3484], ["H", 0.5, 0.3333, 0.3484], ["H", 0.6667, 0.6667, 0.3484], ["H", 0.8333, 0.0, 0.3484], ["H", 0.6667, 0.1667, 0.3484], ["H", 0.8333, 0.5, 0.3484], ["H", 0.0, 0.8333, 0.3484], ["H", 0.0, 0.3333, 0.3484], ["Si", 0.0022, 0.5081, 0.0008], ["Si", 0.1683, 0.8349, 0.0014], ["Si", 0.9994, 0.9989, 0.9967], ["Si", 0.1636, 0.3321, 0.9984], ["Si", 0.3316, 0.669, 0.9997], ["Si", 0.3361, 0.1701, 0.0004], ["Si", 0.4909, 0.4966, 0.9996], ["Si", 0.6609, 0.8296, 0.9975], ["Si", 0.5029, 0.0054, 0.9999], ["Si", 0.6738, 0.3362, 0.0011], ["Si", 0.8237, 0.6596, 0.0015], ["Si", 0.8323, 0.1629, 0.0003], ["C", 0.1685, 0.6699, 0.0149], ["C", 0.3344, 0.0027, 0.0141], ["C", 0.1658, 0.1667, 0.0127], ["C", 0.3277, 0.4997, 0.0135], ["C", 0.4987, 0.8354, 0.0131], ["C", 0.503, 0.3355, 0.0137], ["C", 0.6597, 0.6637, 0.0139], ["C", 0.8324, 0.9968, 0.0128], ["C", 0.6685, 0.167, 0.0145], ["C", 0.8346, 0.5017, 0.0155], ["C", 0.9969, 0.8311, 0.0126], ["C", 0.9988, 0.3347, 0.0128], ["Si", 0.1672, 0.6671, 0.0565], ["Si", 0.3337, 0.0004, 0.0562], ["Si", 0.1659, 0.1664, 0.0554], ["Si", 0.332, 0.4998, 0.0558], ["Si", 0.4999, 0.8338, 0.0555], ["Si", 0.5008, 0.3341, 0.0559], ["Si", 0.6649, 0.666, 0.0559], ["Si", 0.8332, 0.9989, 0.0553], ["Si", 0.6669, 0.1662, 0.0563], ["Si", 0.8334, 0.5001, 0.0568], ["Si", 0.9991, 0.8331, 0.0556], ["Si", 1.0, 0.3335, 0.0556], ["C", 0.1667, 0.5, 0.07], ["C", 0.3333, 0.8333, 0.07], ["C", 0.1667, 1.0, 0.07], ["C", 0.3333, 0.3333, 0.07], ["C", 0.5, 0.6667, 0.07], ["C", 0.5, 0.1667, 0.07], ["C", 0.6667, 0.5, 0.07], ["C", 0.8333, 0.8333, 0.07], ["C", 0.6667, 1.0, 0.07], ["C", 0.8333, 0.3333, 0.07], ["C", 0.0, 0.6667, 0.07], ["C", 0.0, 0.1667, 0.07], ["Si", 0.1667, 0.5, 0.1122], ["Si", 0.3333, 0.8333, 0.1122], ["Si", 0.1667, 1.0, 0.1122], ["Si", 0.3333, 0.3333, 0.1122], ["Si", 0.5, 0.6667, 0.1122], ["Si", 0.5, 0.1667, 0.1122], ["Si", 0.6667, 0.5, 0.1122], ["Si", 0.8333, 0.8333, 0.1122], ["Si", 0.6667, 1.0, 0.1122], ["Si", 0.8333, 0.3333, 0.1122], ["Si", 0.0, 0.6667, 0.1122], ["Si", 0.0, 0.1667, 0.1122], ["C", 0.1667, 0.6667, 0.1263], ["C", 0.3333, 0.0, 0.1263], ["C", 0.1667, 0.1667, 0.1263], ["C", 0.3333, 0.5, 0.1263], ["C", 0.5, 0.8333, 0.1263], ["C", 0.5, 0.3333, 0.1263], ["C", 0.6667, 0.6667, 0.1263], ["C", 0.8333, 0.0, 0.1263], ["C", 0.6667, 0.1667, 0.1263], ["C", 0.8333, 0.5, 0.1263], ["C", 0.0, 0.8333, 0.1263], ["C", 0.0, 0.3333, 0.1263], ["Si", 0.1667, 0.6667, 0.1683], ["Si", 0.3333, 0.0, 0.1683], ["Si", 0.1667, 0.1667, 0.1683], ["Si", 0.3333, 0.5, 0.1683], ["Si", 0.5, 0.8333, 0.1683], ["Si", 0.5, 0.3333, 0.1683], ["Si", 0.6667, 0.6667, 0.1683], ["Si", 0.8333, 0.0, 0.1683], ["Si", 0.6667, 0.1667, 0.1683], ["Si", 0.8333, 0.5, 0.1683], ["Si", 0.0, 0.8333, 0.1683], ["Si", 0.0, 0.3333, 0.1683], ["C", 1.0, 0.5, 0.1822], ["C", 0.1667, 0.8333, 0.1822], ["C", 0.0, 0.0, 0.1822], ["C", 0.1667, 0.3333, 0.1822], ["C", 0.3333, 0.6667, 0.1822], ["C", 0.3333, 0.1667, 0.1822], ["C", 0.5, 0.5, 0.1822], ["C", 0.6667, 0.8333, 0.1822], ["C", 0.5, 1.0, 0.1822], ["C", 0.6667, 0.3333, 0.1822], ["C", 0.8333, 0.6667, 0.1822], ["C", 0.8333, 0.1667, 0.1822], ["Si", 1.0, 0.5, 0.2244], ["Si", 0.1667, 0.8333, 0.2244], ["Si", 0.0, 0.0, 0.2244], ["Si", 0.1667, 0.3333, 0.2244], ["Si", 0.3333, 0.6667, 0.2244], ["Si", 0.3333, 0.1667, 0.2244], ["Si", 0.5, 0.5, 0.2244], ["Si", 0.6667, 0.8333, 0.2244], ["Si", 0.5, 1.0, 0.2244], ["Si", 0.6667, 0.3333, 0.2244], ["Si", 0.8333, 0.6667, 0.2244], ["Si", 0.8333, 0.1667, 0.2244], ["C", 0.1667, 0.6667, 0.2385], ["C", 0.3333, 0.0, 0.2385], ["C", 0.1667, 0.1667, 0.2385], ["C", 0.3333, 0.5, 0.2385], ["C", 0.5, 0.8333, 0.2385], ["C", 0.5, 0.3333, 0.2385], ["C", 0.6667, 0.6667, 0.2385], ["C", 0.8333, 0.0, 0.2385], ["C", 0.6667, 0.1667, 0.2385], ["C", 0.8333, 0.5, 0.2385], ["C", 0.0, 0.8333, 0.2385], ["C", 0.0, 0.3333, 0.2385], ["H", 0.1667, 0.6667, 0.2624], ["H", 0.3333, 0.0, 0.2624], ["H", 0.1667, 0.1667, 0.2624], ["H", 0.3333, 0.5, 0.2624], ["H", 0.5, 0.8333, 0.2624], ["H", 0.5, 0.3333, 0.2624], ["H", 0.6667, 0.6667, 0.2624], ["H", 0.8333, 0.0, 0.2624], ["H", 0.6667, 0.1667, 0.2624], ["H", 0.8333, 0.5, 0.2624], ["H", 0.0, 0.8333, 0.2624], ["H", 0.0, 0.3333, 0.2624], ["O", 0.4891, 0.5134, 0.822], ["N", 0.9201, 0.0541, 0.7663], ["Lu", 0.5167, 0.5499, 0.7527], ["Lu", 0.3486, 0.3493, 0.6778], ["O", 0.9118, 0.575, 0.7982], ["Lu", 0.7907, 0.9551, 0.8066], ["O", 0.1598, 0.3267, 0.9609], ["Lu", 0.7227, 0.5966, 0.8113], ["O", 0.3374, 0.6937, 0.7061], ["O", 0.006, 0.7886, 0.7569], ["Lu", 0.8671, 0.359, 0.6788], ["Lu", 0.9855, 0.8351, 0.674], ["O", 0.2938, 0.3879, 0.7717], ["O", 0.0133, 0.5051, 0.6464], ["O", 0.1404, 0.8397, 0.8493], ["O", 0.8353, 0.1573, 0.9632], ["O", 0.1858, 0.3257, 0.7117], ["N", 0.6707, 0.3226, 0.6534], ["O", 0.6541, 0.8194, 0.645], ["Lu", 0.5193, 0.8086, 0.8754], ["O", 0.7001, 0.7246, 0.7744], ["N", 0.5396, 0.8375, 0.8263], ["O", 0.2688, 0.3344, 0.9004], ["O", 0.5679, 0.4065, 0.9073], ["O", 0.2718, 0.8353, 0.7814], ["Lu", 0.3711, 0.6165, 0.8097], ["O", 0.0428, 0.5532, 0.7079], ["Lu", 0.2199, 0.931, 0.742], ["Lu", 0.5373, 0.2219, 0.745], ["Lu", 0.7225, 0.1755, 0.8635], ["O", 0.7251, 0.268, 0.907], ["O", 0.3496, 0.1812, 0.9639], ["N", 0.1773, 0.4857, 0.8379], ["Lu", 0.1116, 0.5934, 0.873], ["O", 0.868, 0.1801, 0.7012], ["O", 0.0074, 0.5275, 0.9646], ["O", 0.3317, 0.0452, 0.9124], ["Lu", 0.6765, 0.4999, 0.6835], ["Lu", 0.1108, 0.2631, 0.8639], ["O", 0.3234, 0.6741, 0.9627], ["O", 0.4729, 0.2842, 0.7044], ["Lu", 0.9695, 0.396, 0.8132], ["Lu", 0.287, 0.0498, 0.8669], ["O", 0.5097, 0.5102, 0.6486], ["Lu", 0.8328, 0.1838, 0.7482], ["Lu", 0.5334, 0.2211, 0.9344], ["O", 0.838, 0.6794, 0.7088], ["N", 0.8641, 0.4092, 0.8536], ["Lu", 0.1902, 0.1537, 0.9327], ["Lu", 0.7805, 0.4829, 0.8871], ["Lu", 0.143, 0.1787, 0.7494], ["Lu", 0.9809, 0.7839, 0.9407], ["Lu", 0.0675, 0.7937, 0.8029], ["Lu", 0.9325, 0.8219, 0.87], ["Lu", 0.2799, 0.5052, 0.9298], ["Lu", 0.7122, 0.0029, 0.6706], ["Lu", 0.4668, 0.4517, 0.8717], ["O", 0.1604, 0.8304, 0.6493], ["Lu", 0.1865, 0.67, 0.672], ["N", 0.6496, 0.8159, 0.9598], ["Lu", 0.8996, 0.346, 0.9391], ["O", 0.0684, 0.0038, 0.7124], ["O", 0.2932, 0.24, 0.8457], ["N", 0.6134, 0.0762, 0.7683], ["O", 0.3977, 0.6609, 0.7623], ["O", 0.861, 0.1922, 0.6457], ["O", 0.5213, 0.9902, 0.6478], ["N", 0.9571, 0.9849, 0.6499], ["N", 0.003, 0.9933, 0.9578], ["O", 0.6925, 0.9941, 0.8926], ["O", 0.5062, 0.0229, 0.9629], ["Lu", 0.0367, 0.1669, 0.6773], ["O", 0.7144, 0.6004, 0.8595], ["O", 0.073, 0.425, 0.905], ["O", 0.5138, 0.5385, 0.7064], ["O", 0.1729, 0.3383, 0.6477], ["O", 0.4647, 0.4875, 0.9633], ["O", 0.3144, 0.7455, 0.8959], ["O", 0.1753, 0.838, 0.9643], ["O", 0.4142, 0.0008, 0.7159], ["O", 0.8906, 0.833, 0.8225], ["O", 0.0773, 0.046, 0.8852], ["Lu", 0.193, 0.5048, 0.7371], ["O", 0.3425, 0.6618, 0.6455], ["Lu", 0.494, 0.8679, 0.7379], ["Lu", 0.4677, 0.978, 0.8059], ["N", 0.9927, 0.402, 0.7629], ["O", 0.8936, 0.1587, 0.8352], ["O", 0.8046, 0.6405, 0.9647], ["O", 0.4976, 0.105, 0.846], ["Lu", 0.3813, 0.2953, 0.8011], ["Lu", 0.3428, 0.8589, 0.9373], ["Lu", 0.9074, 0.5476, 0.7457], ["O", 0.8261, 0.6536, 0.6481], ["O", 0.699, 0.3389, 0.965], ["O", 0.5872, 0.4088, 0.7755], ["N", 0.3138, 0.1659, 0.6512], ["Lu", 0.4641, 0.1287, 0.6733], ["O", 0.8205, 0.8001, 0.9112], ["Lu", 0.8435, 0.8541, 0.7381], ["O", 0.7446, 0.3681, 0.7193], ["Lu", 0.6319, 0.6317, 0.9355], ["Lu", 0.8039, 0.9776, 0.9339], ["Lu", 0.5047, 0.6912, 0.6791], ["N", 0.3034, 0.1213, 0.7677], ["N", 0.6599, 0.8688, 0.7109], ["O", 0.4848, 0.6209, 0.8993], ["O", 0.9804, 0.6717, 0.8989]]}, "definitions": "The barrier for holes is the channel's valence edge less the insulator's, and that for electrons is the insulator's conduction edge less the channel's. By our own rule, the glass's valence edge passes over one filled level for every 20 anions, which in oxides usually puts it 0.2 to 0.7 eV under the highest, and with nitrogen can put it further. Its conduction edge passes over up to as many empty levels that are spread over fewer than ten atoms.", "run_times": ["r²SCAN and HSE06 on the channel's crystal (8 atoms): 8 s on 16 vCPUs (Intel Xeon).", "melt, quench and vibrations of the glass with PET-MAD, 6 runs (104 atoms): 1,142 to 2,724 s each on 4 vCPUs (AMD EPYC, Intel Xeon).", "r²SCAN relaxation of the glass in the DFT code, 6 runs (104 atoms): 261 to 567 s each on 16 vCPUs (AMD EPYC, Intel Xeon).", "levels of the glass in the DFT code, once with HSE06 and twice with dielectric-dependent PBE0, 6 runs (104 atoms): 663 to 1,160 s each on 16 vCPUs (AMD EPYC, Intel Xeon).", "melt and quench of the insulator on the channel with PET-MAD, 10 runs (276 atoms): 730 to 1,706 s each on 16 vCPUs (AMD EPYC, Intel Xeon).", "r²SCAN relaxation of the stack in the DFT code, 10 runs (372 atoms): 313 to 603 s each on 16 vCPUs (AMD EPYC, Intel Xeon)."]}